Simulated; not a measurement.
{"formula": "K2UI2Br4", "space_group": "C2/m", "property": "altermagnetism and spin splitting", "method": {"name": "r²SCAN+U (U = 1 eV on uranium)", "program": "dft", "known_error": "Its classing of a given order agreed with a second analysis for all 137 antiferromagnets in our tests, so it is as sure as the calculated order and structure."}, "notes": ["These values belong to the calculated collinear order, which may well not be the real one, and another order would have others.", "The values leave out spin–orbit coupling.", "The remaining notes are on the crystal's structure and ground state.", "The moments on uranium are the spins alone, without the orbital moment, which opposes the spin and is usually as large or larger. The real moments on uranium, and their order, may be quite different, or they may vanish.", "In our tests on UO₂, CeO₂ and CeF₃, the gap in r²SCAN+U was about 1 to 3 eV too narrow (against the measured gaps in Chen and Kaltsoyannis, J. Phys. Chem. C 126, 11426, 2022; Lukens et al., Chemical Science, 2023; and Itoh et al., Journal of Luminescence, 2009).", "r²SCAN+U can choose the wrong magnetic order, or give one to a crystal that really has none."], "caution": "The crystal's structure or ground state is in some doubt; see the notes after the results.", "values": {"is_altermagnet": false, "largest_spin_moment_within_a_sphere_μB": 1.97}, "structure": {"cell": {"a": 13.919, "b": 7.798, "c": 8.028, "beta": 123.79}, "sites": [["K", "4i", 0.2484, 0, 0.792], ["U", "2a", 0, 0, 0], ["I", "4i", 0.2513, 0, 0.3528], ["Br", "8j", 0.0545, 0.2496, 0.8176]], "relaxed_in": "r²SCAN+U (U = 1 eV on uranium)", "starting_structure": "a calculated one from the Alexandria database"}, "ground_state": {"method": "r²SCAN+U", "program": "dft", "energy_above_hull_meV_per_atom": 15, "magnetic_order": "antiferromagnetic"}, "notes_on_the_results": {"notes": ["In the calculated order, spins are opposed in all of the U–U pairs at 7.80 Å and in half at 7.98 Å. The real crystal's pattern can be another.", "It isn't an altermagnet, since a translation takes one spin's atoms to the other's, which makes the two spins' bands the same at every k-point. None of the orders that were searched is one.", "The remaining notes are on the crystal's structure and ground state.", "An order of the f orbitals strains the crystal by up to 0.4% and shifts atoms by up to 0.02 Å, which is averaged out in the structure that is given."]}}